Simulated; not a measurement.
{"formula": "FeAsSe", "space_group": "P2_1/c", "property": "Seebeck coefficient against doping and temperature", "of": {"carriers": "electrons"}, "method": {"name": "Boltzmann equation at a constant relaxation time, on r²SCAN's bands with spin–orbit coupling", "program": "The DFT code and BoltzTraP2 26.3.1", "known_error": "In our tests on 18 doped crystals with gaps under 1 eV in r²SCAN, it missed 76 measured coefficients by 24 μV/K in the median, and nine in ten by under 100."}, "notes": ["BoltzTraP2 interpolated the bands from 317 k-points that symmetry leaves distinct, and misses further points near the edges by about 1 meV.", "Each mass is that of one parabolic band with as many electrons and the same conductivity or Seebeck coefficient. Those are of the electrons alone, and count the undoped crystal's own among them.", "The values without an axis are for grains of all orientations side by side. In so low a symmetry the axes are the conductivity's principal ones, which are found anew at each doping and temperature.", "While one sign of carrier conducts, the coefficient depends on how the relaxation time changes with energy, and not on its length. The second set of values has scattering in proportion to the density of states, which in doped crystals missed measurements by more, nearly always falling short, and sometimes had the wrong sign.", "Doping only moves the Fermi level in the static crystal's bands, which is crude at 10²¹ per cm³. Phonon drag and polarons are left out, and whether the crystal can be so doped or so heated isn't calculated."], "caution": "Some of these results are doubtful; see the notes after them.", "structure": {"cell": {"a": 5.897, "b": 5.838, "c": 5.937, "beta": 112.9}, "sites": [["Fe", "4e", 0.2242, 0.0002, 0.2091], ["As", "4e", 0.3571, 0.6362, 0.123], ["Se", "4e", 0.1558, 0.1313, 0.8218]], "relaxed_in": "r²SCAN", "starting_structure": "a calculated one from the Materials Project"}, "values": {"net_doping_per_cm3": [1e+18, 1e+19, 1e+20, 1e+21], "seebeck_coefficient_microvolt_per_K": {"300 K": [-634, -437, -247, -112], "600 K": [-144, -488, -365, -191], "900 K": [-96, -148, -352, -233]}, "seebeck_coefficient_with_scattering_by_density_of_states_microvolt_per_K": {"300 K": [-561, -364, -177, -48], "600 K": [-231, -429, -280, -122], "900 K": [-166, -202, -310, -183]}, "seebeck_coefficient_by_axis_microvolt_per_K": {"best conducting": {"300 K": [-625, -428, -241, -116], "600 K": [-161, -495, -371, -195], "900 K": [-141, -189, -363, -234]}, "second": {"300 K": [-639, -441, -249, -104], "600 K": [-25, -502, -358, -189], "900 K": [25, -32, -372, -239]}, "third": {"300 K": [-641, -444, -254, -114], "600 K": [-257, -462, -365, -187], "900 K": [-182, -227, -313, -224]}}, "conductivity_over_relaxation_time_1e18_per_ohm_m_s": {"300 K": [0.0097, 0.096, 0.95, 8.6], "600 K": [0.044, 0.098, 0.87, 8.4], "900 K": [0.48, 0.5, 0.97, 8.1]}, "conductivity_over_relaxation_time_by_axis_1e18_per_ohm_m_s": {"best conducting": {"300 K": [0.011, 0.11, 1.1, 10], "600 K": [0.052, 0.12, 1.0, 10], "900 K": [0.55, 0.57, 1.2, 9.9]}, "second": {"300 K": [0.0096, 0.096, 0.94, 8.0], "600 K": [0.043, 0.093, 0.84, 7.8], "900 K": [0.49, 0.49, 0.91, 7.7]}, "third": {"300 K": [0.0079, 0.079, 0.78, 7.6], "600 K": [0.037, 0.085, 0.74, 7.2], "900 K": [0.4, 0.42, 0.84, 6.8]}}, "undoped_seebeck_coefficient_microvolt_per_K": {"300 K": 52, "600 K": -33, "900 K": -90}, "undoped_seebeck_coefficient_with_scattering_by_density_of_states_microvolt_per_K": {"300 K": -174, "600 K": -147, "900 K": -161}, "undoped_seebeck_coefficient_by_axis_microvolt_per_K": {"best conducting": {"300 K": 172, "600 K": -52, "900 K": -135}, "second": {"300 K": 174, "600 K": 92, "900 K": 31}, "third": {"300 K": -291, "600 K": -157, "900 K": -176}}, "undoped_conductivity_over_relaxation_time_1e18_per_ohm_m_s": {"300 K": 6.5e-05, "600 K": 0.043, "900 K": 0.48}, "undoped_conductivity_over_relaxation_time_by_axis_1e18_per_ohm_m_s": {"best conducting": {"300 K": 8.5e-05, "600 K": 0.05, "900 K": 0.55}, "second": {"300 K": 6e-05, "600 K": 0.043, "900 K": 0.49}, "third": {"300 K": 5.1e-05, "600 K": 0.035, "900 K": 0.4}}, "undoped_carriers_of_each_sign_per_cm3": {"300 K": 3200000000000000.0, "600 K": 2.6e+18, "900 K": 3.4e+19}, "fermi_level_above_the_conduction_band_bottom_eV": {"300 K": [-0.12, -0.06, 0.0, 0.11], "600 K": [-0.25, -0.19, -0.07, 0.07], "900 K": [-0.25, -0.24, -0.16, 0.03]}, "conductivity_mass_in_electron_masses": {"300 K": [2.9, 2.9, 3.0, 3.3], "600 K": [3.2, 3.2, 3.2, 3.4], "900 K": [3.4, 3.4, 3.4, 3.5]}, "seebeck_mass_in_electron_masses": {"300 K": [3.0, 3.0, 3.1, 4.1], "600 K": [3.9, 3.9, 4.0, 4.4], "900 K": [4.2, 4.2, 4.2, 4.3]}, "highest_power_factor_over_relaxation_time_1e10_W_per_m_K2_s": {"300 K": 11, "600 K": 31, "900 K": 44}, "doping_at_that_power_factor_per_cm3": {"300 K": 1e+21, "600 K": 1e+21, "900 K": 1e+21}, "seebeck_coefficient_at_that_power_factor_microvolt_per_K": {"300 K": -112, "600 K": -191, "900 K": -233}, "gap_of_these_bands_eV": 0.56}, "ground_state": {"method": "r²SCAN", "program": "dft", "energy_above_hull_meV_per_atom": 82, "magnetic_order": "none"}, "notes_on_the_results": {"notes": ["The undoped crystal's own electrons and holes change the coefficient by 10 μV/K or more up to 10¹⁹ per cm³ at 600 K and up to 10²⁰ at 900 K, and the second set's often at heavier doping and lower temperature too. Those values hang on the gap, and on giving electrons and holes the same relaxation time. r²SCAN usually makes a gap too narrow.", "The bands have a gap of 0.56 eV, against a gap of 0.56 eV without spin–orbit coupling.", "Within 0.3 eV of their bottom, the conduction bands have minima at Γ (one valley).", "The undoped values hang on the gap, and the coefficient above all on the assumption that electrons and holes have the same relaxation time. At 300 K the two sets disagree even in its sign, so the bands alone don't settle it. At 300 K they hold only for a perfect crystal, since a real one's defects can outnumber so few carriers. At 300 K the coefficient can be tens of μV/K off, since the sums count no state over 18 kT from the Fermi level.", "The highest power factor is sought among the dopings of 10¹⁷ to 10²¹ per cm³ that give the coefficient the carriers' own sign, and leave the Fermi level within 0.5 eV of the gap. At 300, 600 and 900 K it is still rising at one of those limits.", "The remaining notes are on the crystal's structure and ground state.", "At its size, the gap in r²SCAN is typically 20 to 40% too narrow, by our tests, and can be under half the real one."]}, "run_times": {"this_property": ["r²SCAN+SOC single point with band energies, 3 runs (12 atoms, 96 k-points): from 45 s (bands at 65 k-points) to 58 s (bands at 146 k-points) on 16 vCPUs (Intel Xeon), summing to 2.6 min.", "BoltzTraP2, band interpolation and Boltzmann transport (12 atoms, 18 bands, 317 irreducible k-points): 6 s on 4 vCPUs (AMD EPYC).", "BoltzTraP2, band interpolation and search for valleys (12 atoms, 18 bands, 317 irreducible k-points): 2 s on 4 vCPUs (AMD EPYC).", "Together these used 43 vCPU-minutes."]}}